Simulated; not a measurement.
{"formula": "MgIn2S4", "space_group": "Imma", "property": "the thermal expansion, the Grüneisen parameter, and the volume and bulk modulus when warm", "method": {"name": "quasi-harmonic phonons, starting from the crystal as relaxed in r²SCAN", "program": "The DFT code; the learned potential PET-OMAD; the learned potential PET-MAD; the learned potential PET-OMat", "settings": {"functional": "PBEsol", "axes": false}, "run_in": "PBEsol", "by_quantity": ["bulk modulus: PBEsol, Reuss's bound at 300 K, on the crystal relaxed again in that", "Grüneisen parameter: PBEsol, quasi-harmonic to first order, at 300 K, on the crystal relaxed again in that", "heat capacity: PBEsol, quasi-harmonic to first order, at constant pressure, with the electrons' part, if any, at 300 K, on the crystal relaxed again in that", "linear thermal expansion: PBEsol, quasi-harmonic to first order, at 300 K, on the crystal relaxed again in that; a mean over directions", "mean linear thermal expansion: PBEsol, quasi-harmonic to first order, on the crystal relaxed again in that; a mean over directions"], "in_general": "Phonons at a few wavevectors are calculated with the crystal pulled and pushed, after relaxing it in the chosen functional. Grüneisen's relation gives the expansion, at the volume of 0 K. Further anharmonicity and magnetic disorder are left out. For 50 simple crystals at 300 K, PBEsol and r²SCAN were typically 5–10% off measurement, and one time in ten a quarter off (Adachi, 2009; Corruccini and Gniewek, 1961; others). The DFT code gives the forces and stresses. Our own scripts take the compliance and the phonons by finite differences, and sum over the modes. Learned potentials, on structures that they relaxed, usually guide the choice of wavevectors and swelling.", "caveats": ["Learned potentials only chose its wavevectors and screened its stability.", "This first-order formula was chosen here over the full quasi-harmonic one because it matched measured expansions better, and this crystal may have been among those compared.", "The real crystal is a cubic spinel that is mostly inverse, with Mg and In mixed on the octahedral sites. This is an ordered model of the wholly inverse one, in Imma, whose a and b axes lie at 45° to the cube's."]}, "caution": "Some of these results are doubtful; see the notes after them.", "structure": {"cell": {"a": 7.662, "b": 7.579, "c": 10.729}, "sites": [["Mg", "4a", 0, 0, 0], ["In", "4c", 0.25, 0.25, 0.25], ["In", "4e", 0, 0.25, 0.6152], ["S", "8h", 0, 0.0121, 0.2417], ["S", "8i", 0.2283, 0.25, 0.0083]], "relaxed_in": "r²SCAN", "starting_structure": "a guess, made by putting its elements into the structure of NiFe2O4 from the Materials Project"}, "values": {"mean_linear_thermal_expansion_at_300_K_by_PBEsol_in_10⁻⁶/K": 8.4, "mean_linear_thermal_expansion_from_300_to_1000_K_by_PBEsol_in_10⁻⁶/K": 9.2, "mean_Grüneisen_parameter_at_300_K_by_PBEsol": 1.03, "thermal_pressure_coefficient_at_300_K_by_PBEsol_in_MPa/K": 1.78, "Reuss_bulk_modulus_at_300_K_by_PBEsol_in_GPa": "69.5 (and 72.1 at 0 K without vibrations)", "heat_capacity_at_constant_pressure_at_300_K_by_PBEsol_in_J/(K·mol_of_atoms)": 23.0, "volume_at_300_K_with_vibrations_by_PBEsol_in_Å³_per_atom": "22.16 (and 21.95 without them)", "mean_linear_thermal_expansion_at_300_K_in_the_full_quasi-harmonic_approximation_by_PBEsol_in_10⁻⁶/K": 8.7, "share_of_the_positive_part_of_the_expansion_at_300_K_that_modes_with_a_negative_Grüneisen_parameter_cancel_by_PBEsol_in_%": 7}, "notes_on_the_results": {"notes": ["Thermal expansion, quasi-harmonic to first order, in the DFT code with PBEsol, after relaxing the crystal again in that method, to 21.95 Å³ per atom. The phonons are frozen waves at 4 special wavevectors, in supercells of up to 28 atoms, with the crystal pulled and pushed by up to 0.8%. As a check, a set that samples the zone more coarsely (2 special wavevectors, in supercells of up to 28 atoms) gives a mean coefficient of 8.4 × 10⁻⁶/K and a mean Grüneisen parameter of 1.03. Both sets were chosen by the learned potentials PET-OMAD and PET-MAD, which give 8.3 and 8.1 × 10⁻⁶/K for the mean coefficient, on structures that the potentials relaxed and DFT didn't.", "At 300 K the mean linear coefficient is 8.4 × 10⁻⁶/K. The mean coefficient is 3.4 at 100 K, 7.2 at 200 K, 8.9 at 400 K, 9.1 at 500 K, 9.3 at 700 K, 9.5 at 1000 K and 9.5 at 1300 K, and averages 9.2 from 300 to 1000 K. The modes and the stiffness are kept as at 0 K, so a real crystal's coefficient usually rises further when hot.", "At 300 K the coefficient is the mean Grüneisen parameter, 1.03, times the heat capacity, 1.72 J/(K cm³), over three times the bulk modulus, 70.7 GPa by Reuss's bound, all at the volume that zero-point motion gives at 0 K. The first two multiply to the thermal pressure coefficient, by which the pressure rises at fixed volume: 1.78 MPa/K. The full quasi-harmonic approximation, which lets the crystal soften as it swells and here, as a simplification, takes each frequency as a straight line in the strain, gives 8.7 × 10⁻⁶/K, and in insulators tends to overshoot.", "The lowest third of the modes, at 90 cm⁻¹ on average and with 68% of their kinetic energy on In, have a Grüneisen parameter of 0.14, and add 0.4 × 10⁻⁶/K to the mean coefficient. For the middle third (210 cm⁻¹, 75% on S) those are 1.28 and 3.5, and for the highest (301 cm⁻¹, 73% on S) 1.82 and 4.5. In the coarser set of wavevectors the parameters differ from these by up to 0.03, and the frequencies by up to 1%. Modes with a negative Grüneisen parameter cancel 7% of what the rest adds. In the coarser set that share is 8%.", "Zero-point motion changes the static crystal's volume by +0.54%, and warming to 300 K by a further +0.43%, which makes 22.16 Å³ per atom. That takes the bulk modulus from the static crystal's 72.1 GPa to 69.5. The heat capacity at 300 K is 22.8 J/(K·mol of atoms) at constant volume, and 23.0 at constant pressure.", "The calculated modes' frequencies follow, in cm⁻¹ at the volume of 0 K, with each one's Grüneisen parameter under an even pressure in brackets. At q = (1/2, 0, 1/2), which stands for 25.0% of the zone: 46 (−0.43), 47 (−0.86), 51 (−0.10), 51 (−0.97), 71 (−1.53), 75 (−0.36), 87 (0.33), 89 (−0.22), 91 (0.39), 96 (0.36), 120 (1.26), 122 (0.77), 128 (0.78), 131 (0.16), 173 (1.36), 177 (1.05), 178 (0.93), 184 (1.08), 191 (1.24), 204 (0.84), 217 (1.49), 218 (1.36), 220 (1.43), 232 (1.24), 232 (1.28), 233 (1.61), 242 (2.16), 242 (1.20), 254 (1.36), 262 (1.33), 270 (2.30), 271 (1.69), 280 (2.22), 283 (2.11), 296 (2.06), 296 (1.81), 309 (2.10), 310 (2.01), 322 (1.61), 352 (1.77), 358 (1.61), 360 (1.62). At the zone-boundary point q = (0, 0, 1), which stands for 25.0% of the zone: 54 (−0.38), 58 (−0.24), 62 (0.20), 71 (−0.12), 77 (−1.47), 78 (0.34), 82 (0.62), 92 (0.63), 96 (0.52), 106 (0.69), 112 (0.84), 130 (0.02), 138 (1.02), 138 (0.91), 158 (0.58), 163 (1.01), 172 (1.40), 182 (1.22), 205 (1.04), 209 (0.82), 212 (1.41), 218 (1.43), 232 (2.28), 232 (1.64), 235 (1.05), 236 (1.41), 241 (1.11), 247 (1.99), 248 (1.36), 255 (1.28), 270 (1.15), 271 (2.24), 283 (2.22), 284 (2.26), 304 (2.15), 307 (1.98), 312 (1.56), 316 (2.13), 318 (1.78), 339 (1.71), 351 (1.65), 356 (1.71). At q = (1/2, 1/2, 0), which stands for 25.0% of the zone: 2 × 60 (−0.26), 2 × 62 (−0.71), 2 × 80 (0.59), 2 × 93 (0.34), 2 × 95 (0.37), 2 × 110 (0.88), 2 × 152 (0.86), 2 × 169 (0.75), 2 × 179 (1.00), 2 × 182 (1.15), 2 × 225 (1.53), 2 × 227 (1.39), 2 × 241 (1.50), 2 × 248 (1.67), 2 × 251 (1.28), 2 × 268 (1.70), 2 × 286 (2.03), 2 × 301 (2.23), 2 × 310 (1.88), 2 × 330 (1.76), 2 × 355 (1.69). At q = (0, 1/2, 1/2), which stands for 25.0% of the zone: 44 (−0.46), 46 (−0.52), 54 (−1.00), 61 (−0.73), 63 (−0.36), 71 (−0.01), 76 (−0.36), 79 (0.22), 87 (−0.04), 94 (0.46), 110 (0.79), 138 (0.91), 158 (0.80), 158 (0.93), 170 (0.77), 172 (0.75), 175 (0.79), 185 (1.12), 187 (1.07), 195 (1.16), 199 (1.06), 214 (1.52), 221 (1.38), 228 (1.40), 234 (1.62), 240 (1.74), 245 (1.76), 246 (1.41), 250 (1.72), 259 (1.68), 265 (1.64), 268 (1.79), 281 (1.94), 284 (1.86), 294 (2.28), 307 (1.97), 309 (2.05), 311 (2.04), 335 (1.75), 349 (1.45), 354 (1.76), 355 (1.68). Here q is in the reciprocal axes of the conventional cell.", "In DFT the crystal is stable at the wavevectors that were calculated, near the volume that zero-point motion gives it, and hasn't been tested elsewhere. It is stable throughout the zone in the learned potentials PET-OMAD, PET-MAD and PET-OMat, on structures that the potentials relaxed and DFT didn't. Left out are defects, melting and other changes of phase, and any anharmonicity beyond the modes' shift with strain."]}, "run_times": {"this_calculation": ["PBEsol single point, 22 runs (14 atoms): from 5 s (3×3×3 k-mesh) to 15 s (192 k-points) on 4 vCPUs (AMD EPYC), summing to 3.6 min.", "PBEsol single point, 92 runs (28 atoms): from 21 s to 1.7 min (both of those: 108 k-points) on 16 vCPUs, summing to 54 min.", "PBEsol relaxation (14 atoms, 72 k-points, 5 steps): 11 s on 4 vCPUs (AMD EPYC).", "The learned potential PET-OMAD, relaxation, and quasi-harmonic phonons in supercells (14-atom unit cell): 48 s on 4 vCPUs (Intel Xeon).", "The learned potential PET-MAD, relaxation, and quasi-harmonic phonons in supercells (14-atom unit cell): 65 s on 4 vCPUs (Intel Xeon).", "The learned potential PET-OMat, relaxation, and quasi-harmonic phonons in supercells (14-atom unit cell): 49 s on 4 vCPUs (Intel Xeon).", "Together these used 15 vCPU-hours."]}}